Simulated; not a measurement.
{"material": "amorphous SiO₂/largely crystalline HfO₂ with an oxide layer of 50% Li and 50% P", "family": "dipole layers between amorphous silica and largely crystalline hafnia", "design": {"dopant": "Li", "codopant": "P", "share": 50}, "added_cations_1e14_per_cm2": {"Li": 3.63, "P": 3.63}, "method": "Learned potentials made this structure. NEP89 quenched the two films, and PET-MAD relaxed them, and then, with every mass set to 25 u, melted the middle of the stack at 5000 K, held it at 3200 K for 4.5 ps, cooled it to 1400 K in 9 ps and then to 100 K, and relaxed it. r²SCAN at 500 eV (PAW, Γ point, dipole correction) then relaxed it for up to 12 steps, towards 0.12 eV/Å. Atoms tagged 0 stayed where the potentials put them, and those tagged 2 moved as one body. The undoped stacks' and crystalline oxides' values were calculated beforehand in the DFT code, with the same PAW files. A threshold shift is the vacuum step of a blank, which is the same stack with a layer of HfO₂, less this stack's. In trials with P alone, no chain of bonds joined the silica to the hafnia in 3 of 16 cells. The shift of such a cell is that of two separate faces with the oxide between them, and not of a bonded gate stack.", "check_against_measurements": "This method missed its check: for six elements, differences between mean shifts were 0.32 V off, where 0.25 was allowed and predicting no change gives 0.44. That supports a large change's direction, and not its size. The other quantities are unchecked. No measured shift was compared for Li. No measured shift was compared for P.", "limits": "There is no silicon channel, gate metal or fixed charge, and the layer was put at the interface by hand. The potentials have no explicit long-range electrostatics. PET-MAD's energies favour large dipoles more than r²SCAN's do, so it probably exaggerates differences between layers. The slab's free faces can set its gap. The melt's height is fixed by an assumed volume for each oxide, which the added thickness mostly repeats.", "note": "This is one small glass. Its step scatters from glass to glass by 0.6 to 1.2 V, depending on the layer, so only the mean of many is a prediction. A state's shares are as the DFT code divides it among the atoms, and another division would give other shares.", "zero_of_the_shifts": "The blank only adds HfO₂ to HfO₂, which should shift nothing, yet its vacuum step lies 0.26 ± 0.05 V from that of the stack with no layer, for an unknown cause. So the zero of these shifts is unsure by about that much, and those from the blank were mostly more negative than the measured ones.", "threshold_shift_of_all_cells_V": {"mean": -0.717, "standard_error": 0.1, "cells": 127, "mean_from_the_stack_with_no_layer": -0.445}, "r2SCAN": {"vacuum_step_hafnia_less_silica_eV": -1.841, "slab_gap_eV": 3.973, "highest_filled_state_shares": {"O": 0.95, "Si": 0.03, "Hf": 0.0, "Li": 0.0, "P": 0.01}, "lowest_empty_state_shares": {"O": 0.39, "Si": 0.0, "Hf": 0.61, "Li": 0.0, "P": 0.0}, "threshold_shift_V": 0.925, "largest_force_left_eV_per_angstrom": 0.085, "dopants": {"Li": {"effective_coordination_number": 3.42, "oxygen_bond_angstrom": 1.971, "share_of_its_oxygens_on_Si": 0.2, "share_of_its_oxygens_on_Hf": 0.6}, "P": {"effective_coordination_number": 3.89, "oxygen_bond_angstrom": 1.539, "share_of_its_oxygens_on_Si": 0.44, "share_of_its_oxygens_on_Hf": 0.31}}, "Si_O_Si_bridges": 44, "oxygens_on_one_Si": 9, "O_O_bonds": 0}, "structure_from_the_learned_potentials": {"cell_angstrom": [10.5, 10.5, 29.0], "elements": "O O O O O O O O O O Si O O Si O Si O Si Si Si O O Si O Si Si O O O O O O O O O Si Si Si Si O O O O Si Si Si Si O O O O O O Si O Si Si Si O Si Si O O O Si O O O O O O O O O Hf O O Hf O O O O Hf Hf O Hf Hf O O O O O O O Hf Hf Hf O O O Hf O O O O Hf O O O O O Hf Hf O O O O Hf O O O Hf Hf O O Hf Hf O O O Hf O Hf O O Hf Hf O Hf O Hf O O O O Li O O P O O O O O Li P Li O Li P O O P O", "tags": "11111101011001100110110011000111111010000000110010101101010001010100000021221212222211112112111112211221111222121222221121212211222221111121221111111111111111111111", "positions_angstrom": [[10.348, 6.444, 16.451], [3.309, 6.517, 12.182], [9.702, 0.885, 12.783], [1.063, 10.37, 10.4], [9.935, 3.984, 10.362], [3.921, 3.032, 14.69], [4.453, 9.65, 6.78], [0.56, 8.278, 11.926], [8.537, 1.467, 6.331], [9.236, 6.461, 11.199], [3.308, 5.149, 11.373], [7.376, 3.233, 5.018], [0.946, 4.693, 7.02], [4.731, 2.995, 13.287], [5.652, 0.087, 10.571], [6.876, 3.673, 8.941], [5.668, 2.308, 6.543], [5.683, 0.148, 12.194], [0.947, 3.438, 10.401], [7.638, 4.477, 6.059], [7.521, 4.738, 9.989], [6.974, 2.121, 9.449], [7.037, 1.801, 5.803], [3.736, 7.984, 8.838], [1.571, 9.518, 11.679], [10.191, 10.209, 9.554], [4.227, 7.091, 6.432], [0.634, 2.072, 6.611], [2.06, 8.692, 6.913], [8.64, 8.768, 12.643], [4.0, 3.894, 12.153], [3.939, 5.516, 9.934], [7.236, 0.445, 12.574], [0.918, 2.184, 11.462], [9.824, 6.91, 13.851], [10.15, 5.696, 7.043], [9.675, 7.537, 12.36], [1.544, 3.213, 7.349], [5.978, 0.838, 9.19], [6.539, 0.26, 5.426], [0.088, 8.867, 8.745], [5.784, 6.479, 8.408], [7.687, 3.846, 7.557], [4.573, 2.698, 7.669], [4.15, 7.988, 12.269], [4.712, 6.899, 9.579], [0.469, 8.68, 7.163], [9.09, 5.178, 5.918], [5.194, 7.568, 10.972], [5.279, 3.87, 8.583], [5.253, 9.217, 12.828], [10.352, 9.984, 6.388], [1.806, 4.619, 11.058], [8.622, 10.303, 12.14], [9.738, 0.863, 8.518], [10.359, 7.494, 15.273], [5.798, 6.813, 6.801], [9.056, 5.307, 10.04], [4.536, 1.378, 8.625], [9.944, 0.983, 6.917], [3.575, 8.362, 7.25], [8.926, 10.174, 10.556], [6.461, 5.6, 5.972], [3.057, 9.019, 11.599], [6.073, 9.755, 6.642], [4.896, 1.468, 12.754], [9.519, 5.755, 8.537], [6.605, 8.215, 6.49], [3.15, 3.108, 7.008], [6.627, 10.364, 8.058], [1.504, 2.949, 8.937], [10.481, 7.232, 6.646], [4.705, 1.311, 22.165], [9.592, 2.236, 16.404], [1.203, 8.032, 23.554], [1.2, 9.286, 21.971], [2.595, 2.36, 17.064], [6.452, 5.447, 22.454], [2.859, 2.666, 20.049], [1.205, 6.56, 22.167], [6.451, 4.073, 23.924], [8.199, 9.288, 21.972], [9.952, 5.449, 22.454], [4.705, 2.78, 23.556], [3.745, 7.859, 14.067], [1.31, 3.909, 19.921], [0.721, 1.775, 17.442], [9.952, 5.116, 20.288], [8.202, 6.563, 22.164], [6.437, 4.83, 20.157], [2.298, 5.691, 14.539], [1.206, 4.035, 21.974], [6.616, 8.02, 20.048], [6.567, 0.103, 20.222], [2.924, 6.374, 18.179], [1.038, 9.351, 19.759], [4.476, 3.098, 16.667], [2.954, 1.633, 23.982], [2.952, 4.074, 23.933], [6.421, 6.204, 14.132], [8.035, 3.323, 16.687], [9.948, 1.634, 23.982], [2.954, 6.884, 23.982], [4.142, 4.66, 17.984], [9.416, 8.785, 15.873], [8.246, 3.97, 19.822], [2.984, 5.278, 20.304], [6.452, 9.324, 23.93], [8.203, 1.316, 22.156], [4.703, 6.563, 22.163], [2.949, 10.068, 20.271], [9.95, 0.198, 22.455], [4.464, 3.85, 19.864], [6.451, 6.882, 23.981], [9.952, 6.884, 23.98], [4.709, 9.287, 21.969], [4.7, 4.035, 21.973], [2.952, 0.198, 22.454], [4.32, 7.378, 19.084], [5.005, 2.333, 18.641], [1.202, 1.311, 22.171], [4.861, 9.098, 19.851], [4.704, 8.032, 23.554], [9.874, 10.41, 20.369], [2.953, 9.325, 23.923], [8.203, 2.782, 23.55], [6.422, 0.906, 18.246], [8.101, 4.406, 14.96], [8.203, 4.04, 21.968], [6.457, 1.631, 23.979], [8.202, 8.033, 23.555], [9.951, 4.076, 23.926], [6.455, 0.195, 22.454], [7.763, 2.436, 18.725], [8.579, 4.851, 18.045], [10.124, 6.413, 18.442], [8.264, 9.08, 19.862], [6.881, 8.699, 16.012], [1.203, 2.784, 23.558], [1.042, 0.003, 18.141], [2.954, 5.446, 22.459], [9.948, 9.325, 23.927], [9.86, 7.884, 19.902], [1.245, 5.098, 18.298], [1.424, 7.658, 18.643], [5.906, 8.011, 14.56], [8.085, 10.01, 17.809], [0.069, 2.637, 19.088], [6.646, 4.828, 14.624], [3.274, 7.087, 16.352], [6.368, 2.025, 16.498], [1.397, 8.03, 14.971], [4.878, 10.186, 18.202], [6.179, 3.722, 13.586], [6.141, 6.547, 19.056], [2.695, 7.078, 14.916], [3.333, 1.072, 18.917], [1.54, 0.186, 12.869], [2.063, 3.849, 14.383], [8.126, 8.751, 16.802], [8.345, 7.644, 17.87], [0.917, 2.374, 13.966], [0.654, 1.474, 12.83], [5.936, 4.524, 16.002]]}, "structure_after_r2SCAN": {"cell_angstrom": [10.5, 10.5, 29.0], "elements": "O O O O O O O O O O Si O O Si O Si O Si Si Si O O Si O Si Si O O O O O O O O O Si Si Si Si O O O O Si Si Si Si O O O O O O Si O Si Si Si O Si Si O O O Si O O O O O O O O O Hf O O Hf O O O O Hf Hf O Hf Hf O O O O O O O Hf Hf Hf O O O Hf O O O O Hf O O O O O Hf Hf O O O O Hf O O O Hf Hf O O Hf Hf O O O Hf O Hf O O Hf Hf O Hf O Hf O O O O Li O O P O O O O O Li P Li O Li P O O P O", "tags": "11111101011001100110110011000111111010000000110010101101010001010100000021221212222211112112111112211221111222121222221121212211222221111121221111111111111111111111", "positions_angstrom": [[10.739, 6.081, 16.139], [3.194, 6.531, 12.041], [9.763, 0.8, 12.966], [1.263, 10.393, 10.24], [9.913, 3.953, 10.33], [4.141, 2.877, 14.472], [4.453, 9.65, 6.78], [0.647, 8.29, 11.694], [8.537, 1.467, 6.331], [9.269, 6.463, 11.115], [3.27, 5.121, 11.3], [7.376, 3.233, 5.018], [0.946, 4.693, 7.02], [4.876, 2.921, 13.033], [5.76, -0.051, 10.493], [6.876, 3.673, 8.941], [5.668, 2.308, 6.543], [5.782, 0.048, 12.103], [0.906, 3.376, 10.4], [7.638, 4.477, 6.059], [7.511, 4.738, 9.989], [6.961, 2.124, 9.467], [7.037, 1.801, 5.803], [3.736, 7.984, 8.838], [1.702, 9.504, 11.523], [10.295, 10.239, 9.54], [4.227, 7.091, 6.432], [0.634, 2.072, 6.611], [2.06, 8.692, 6.913], [8.791, 8.689, 12.667], [4.126, 3.912, 12.0], [3.812, 5.498, 9.823], [7.313, 0.359, 12.558], [0.774, 2.1, 11.437], [10.183, 6.749, 13.614], [10.15, 5.696, 7.043], [9.831, 7.502, 12.228], [1.544, 3.213, 7.349], [5.978, 0.838, 9.19], [6.539, 0.26, 5.426], [0.088, 8.867, 8.745], [5.784, 6.479, 8.408], [7.687, 3.846, 7.557], [4.573, 2.698, 7.669], [4.239, 7.895, 12.201], [4.673, 6.844, 9.535], [0.469, 8.68, 7.163], [9.09, 5.178, 5.918], [5.248, 7.4, 10.944], [5.279, 3.87, 8.583], [5.374, 9.127, 12.739], [10.352, 9.984, 6.388], [1.793, 4.487, 11.128], [8.734, 10.243, 12.208], [9.738, 0.863, 8.518], [10.78, 7.213, 15.039], [5.798, 6.813, 6.801], [9.05, 5.284, 10.013], [4.536, 1.378, 8.625], [9.944, 0.983, 6.917], [3.575, 8.362, 7.25], [9.129, 10.213, 10.648], [6.461, 5.6, 5.972], [3.189, 9.009, 11.586], [6.073, 9.755, 6.642], [4.952, 1.395, 12.497], [9.519, 5.755, 8.537], [6.605, 8.215, 6.49], [3.15, 3.108, 7.008], [6.627, 10.364, 8.058], [1.504, 2.949, 8.937], [10.481, 7.232, 6.646], [5.053, 0.783, 21.821], [9.856, 1.754, 16.097], [1.551, 7.504, 23.211], [1.548, 8.758, 21.628], [2.926, 1.893, 16.764], [6.8, 4.919, 22.11], [3.192, 2.168, 19.728], [1.553, 6.032, 21.823], [6.799, 3.544, 23.581], [8.547, 8.76, 21.628], [10.3, 4.921, 22.111], [5.052, 2.252, 23.212], [4.168, 7.535, 13.935], [1.634, 3.393, 19.565], [1.048, 1.266, 17.045], [10.306, 4.605, 19.953], [8.55, 6.035, 21.82], [6.768, 4.357, 19.835], [2.691, 5.399, 14.413], [1.554, 3.506, 21.631], [6.972, 7.546, 19.679], [6.899, -0.376, 19.88], [3.261, 5.897, 17.939], [1.399, 8.878, 19.415], [4.806, 2.662, 16.368], [3.302, 1.105, 23.638], [3.3, 3.546, 23.589], [6.832, 5.918, 13.996], [8.333, 2.876, 16.334], [10.296, 1.106, 23.638], [3.302, 6.356, 23.638], [4.483, 4.193, 17.674], [9.89, 8.509, 15.654], [8.572, 3.512, 19.47], [3.308, 4.767, 19.967], [6.8, 8.796, 23.586], [8.551, 0.788, 21.812], [5.051, 6.034, 21.819], [3.301, 9.594, 19.933], [10.298, -0.33, 22.111], [4.793, 3.341, 19.542], [6.799, 6.353, 23.638], [10.3, 6.356, 23.637], [5.056, 8.759, 21.626], [5.048, 3.507, 21.63], [3.3, -0.33, 22.111], [4.639, 6.875, 18.885], [5.333, 1.838, 18.326], [1.55, 0.782, 21.828], [5.216, 8.631, 19.507], [5.052, 7.504, 23.21], [10.232, 9.916, 20.029], [3.301, 8.797, 23.58], [8.55, 2.254, 23.207], [6.751, 0.431, 17.891], [8.427, 3.96, 14.596], [8.55, 3.512, 21.625], [6.805, 1.103, 23.635], [8.55, 7.504, 23.212], [10.299, 3.547, 23.582], [6.803, -0.333, 22.11], [8.058, 2.002, 18.382], [8.926, 4.404, 17.703], [10.461, 5.944, 18.111], [8.621, 8.601, 19.514], [7.345, 8.439, 15.644], [1.55, 2.256, 23.215], [1.397, -0.485, 17.786], [3.301, 4.918, 22.115], [10.295, 8.797, 23.583], [10.188, 7.376, 19.59], [1.581, 4.622, 17.96], [1.762, 7.176, 18.355], [6.306, 7.745, 14.246], [8.486, 9.642, 17.527], [0.425, 2.123, 18.696], [6.988, 4.499, 14.372], [3.683, 6.796, 16.201], [6.667, 1.568, 16.154], [1.824, 7.748, 14.788], [5.235, 9.686, 17.835], [6.381, 3.526, 13.278], [6.418, 6.048, 18.79], [3.097, 6.78, 14.781], [3.64, 0.596, 18.541], [1.596, 0.116, 12.755], [2.314, 3.622, 14.347], [8.549, 8.423, 16.491], [8.722, 7.27, 17.513], [1.112, 2.254, 13.946], [0.703, 1.391, 12.824], [6.323, 4.107, 15.751]]}, "run_times": ["melt and quench of 2 cells with the learned potential PET-MAD, 64 runs (164 atoms): 2,331 to 5,961 s each on 4 vCPUs (AMD EPYC, Intel Xeon).", "r²SCAN relaxation, 128 runs (164 atoms): 110 to 1,378 s each on 16 vCPUs (AMD EPYC, Intel Xeon).", "HSE06 single point, 4 runs (164 atoms): 411 to 694 s each on 16 vCPUs (AMD EPYC, Intel Xeon)."]}